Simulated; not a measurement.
{"formula": "Y6Pd2Si", "space_group": "P-62m", "property": "a calculation that gave no result", "of": {"calculation": "magnetocrystalline anisotropy", "settings": {"functional": "r2SCAN", "self-consistent": false}}, "method": {"name": "magnetocrystalline anisotropy, for the crystal as relaxed in r²SCAN", "program": "dft"}, "notes": ["The remaining notes are on the crystal's structure and ground state.", "r²SCAN can give a metal moments that are too large, or that the real one lacks, and can choose the wrong order."], "structure": {"cell": {"a": 7.776, "c": 4.393}, "sites": [["Y", "3f", 0.2626, 0, 0], ["Y", "3g", 0.6024, 0, 0.5], ["Pd", "2c", "1/3", "2/3", 0], ["Si", "1b", 0, 0, 0.5]], "relaxed_in": "r²SCAN", "starting_structure": "a calculated one from the Open Quantum Materials Database"}, "ground_state": {"method": "r²SCAN", "program": "dft", "energy_above_hull_meV_per_atom": 98, "magnetic_order": "antiferromagnetic"}, "notes_on_the_results": {"notes": ["The anisotropy is not settled, since the spins' response to spin–orbit coupling could not be solved."]}, "run_times": {"this_calculation": ["r²SCAN single point with force-theorem magnetic anisotropy, stopped by an error, 2 runs (18 atoms, 5×5×5 k-mesh, spin-polarised): 1.8 to 2.8 min each on 16 vCPUs."]}}